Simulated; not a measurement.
{"formula": "ZnGa2TeS3", "space_group": "P1", "property": "band gap", "method": {"name": "HSE06, without phonons or spin–orbit coupling, but for the values that name the coupling", "program": "dft", "known_error": "In our tests on 150 semiconductors to which it gave 1 to 4 eV, HSE06 missed the measured gap by 0.3 eV on average, and was up to about 1 eV too narrow in ionic ones."}, "notes": ["The change that spin–orbit coupling makes to the gap is from HSE06 made self-consistent with it.", "In our tests on 16 gaps under 4 eV, HSE06 with the coupling was 0.2 eV narrower than measured on average, and it can be 1 eV narrower in an ionic crystal."], "structure": {"cell": {"a": 5.481, "b": 5.557, "c": 6.489, "alpha": 112.6, "beta": 112.85, "gamma": 92.03}, "sites": [["Zn", "1a", 0, 0, 0], ["Ga", "1a", 0.5234, 0.4839, 0.0059], ["Ga", "1a", 0.7853, 0.2654, 0.5238], ["Te", "1a", 0.3832, 0.8587, 0.2974], ["S", "1a", 0.1449, 0.1357, 0.7565], ["S", "1a", 0.6459, 0.6112, 0.7554], ["S", "1a", 0.8855, 0.3678, 0.2513]], "relaxed_in": "r²SCAN", "starting_structure": "a calculated one from the Open Quantum Materials Database"}, "values": {"band_gap_eV": 2.66, "gap_type": "direct", "valence_top_at": "Γ", "conduction_bottom_at": "Γ", "least_direct_gap_eV": 2.66, "band_gap_with_spin_orbit_eV": 2.59, "least_direct_gap_with_spin_orbit_eV": 2.59}, "ground_state": {"method": "r²SCAN", "program": "dft", "energy_above_hull_meV_per_atom": 31, "band_gap_eV": 2.15, "band_gap_with_spin_orbit_eV": 2.1, "magnetic_order": "none"}, "run_times": {"this_property": ["HSE06 single point with band energies (7 atoms, 64 k-points, bands at 2 k-points): 24 s on 16 vCPUs (AMD EPYC).", "HSE06 single point (7 atoms, 3×3×3 k-mesh): 8 s on 16 vCPUs (AMD EPYC).", "HSE06+SOC single point (7 atoms, 3×3×3 k-mesh): 48 s on 16 vCPUs (AMD EPYC).", "Together these used 21 vCPU-minutes."]}}